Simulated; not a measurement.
{"material": "AuAl₂ with Pt on 3 of 7 Au sites and Sb on 4 of 14 Al sites", "family": "alloyed compounds of solder joints and wire bonds", "design": {"compound": "AuAl2", "pad_additive": "Pt", "pad_percent": 50, "solder_additive": "Sb", "solder_percent": 30}, "formula": "Au4Pt3Al10Sb4", "started_from": "a measured structure of the plain compound (Wyckoff, Crystal Structures, volume 1, 1963; Crystallography Open Database 9008999)", "space_group_of_that_start": "Fm-3m", "method": "r²SCAN, at 0 K, with the cell and atoms relaxed and without spin–orbit coupling", "check_against_measurements": {"summary": "For plain compounds the change of volume passed its check against diffraction, where differences between two missed by 1.6 percentage points (root mean square, 106 crystals), or 2.1 for those of Fe and Co (19). So did an additive's effect on it in alloys without Fe or Co, missing by 0.8 in 10 series. The heat was compared with calorimetry on 52 crystals, and on 11 additions, whose effects it missed by 3.7 kJ for each mole of atoms, against a bar of 2.5, and the energy above rivals is unchecked.", "properties": {"change of volume": {"bar": "missed, with an error in an additive's effect of 1.01 percentage points in alloys with Fe or Co, the only ones that missed, against a bar of 1 and 1.7 for predicting no change", "least_change_taken_as_resolved": "2.2 percentage points"}, "heat of reaction": {"bar": "missed, with an error in a change of 11 kJ for each mole of atoms, against a bar of 8 and 27 for predicting no change", "least_change_taken_as_resolved": "11.1 kJ/mol of atoms"}}}, "warnings": "The compound is in the lowest of the ordered structures that were tried, which isn't always the one that is known, and it may form only when hot or under pressure. Most measured compounds of Cu, Ni, Fe and Co give out more heat than is calculated, so a positive heat needn't mean that one doesn't form. The rivals are the elements and a list of binary compounds, calculated in the same way, with no solid solutions or ternary compounds. Phonons aren't tested.", "volume_change_on_forming_from_the_solid_elements_percent": 3.82, "heat_of_formation_kJ_per_mole_of_atoms": -47.71, "energy_above_its_rivals_kJ_per_mole_of_atoms": 8.96, "rivals_lowest_mixture_by_shares_of_the_atoms": {"Sb": 0.071, "AuAl2": 0.393, "AuSb2": 0.179, "Pt2Al3": 0.357}, "largest_move_of_an_atom_on_relaxing_angstrom": 0.27, "largest_strain_of_the_cells_shape_percent": 1.7, "passes_the_test_of_stability": false, "test_of_stability": "On relaxing, no atom moves by over 0.6 Å and the cell's shape strains by at most 12%. The crystal also lies at most 5 kJ for each mole of atoms above its rivals, or, if the compound without additives already lies above its own rivals, at most 5 kJ more than that.", "volume_cubic_angstrom_per_atom": 19.853, "density_g_per_cm3": 8.484, "structure_before_relaxing": {"cell_angstrom": [[7.5791, 0.0, 0.0], [-1.2632, 7.4731, 0.0], [-1.2632, -1.4946, 7.3221]], "symbols": ["Au", "Al", "Al", "Au", "Al", "Al", "Pt", "Al", "Al", "Au", "Sb", "Al", "Pt", "Al", "Al", "Au", "Sb", "Sb", "Pt", "Al", "Sb"], "fractional_positions": [[0.64286, 0.57143, 0.78571], [0.96429, 0.60714, 0.67857], [0.60714, 0.67857, 0.46429], [0.78571, 0.14286, 0.07143], [0.10714, 0.17857, 0.96429], [0.75, 0.25, 0.75], [0.92857, 0.71429, 0.35714], [0.25, 0.75, 0.25], [0.89286, 0.82143, 0.03571], [0.21429, 0.85714, 0.92857], [0.53571, 0.89286, 0.82143], [0.17857, 0.96429, 0.60714], [0.07143, 0.28571, 0.64286], [0.39286, 0.32143, 0.53571], [0.03571, 0.39286, 0.32143], [0.35714, 0.42857, 0.21429], [0.67857, 0.46429, 0.10714], [0.32143, 0.53571, 0.89286], [0.5, 0.0, 0.5], [0.82143, 0.03571, 0.39286], [0.46429, 0.10714, 0.17857]]}, "structure_after_relaxing": {"cell_angstrom": [[7.5095, 0.0363, -0.0068], [-1.2157, 7.4374, 0.0157], [-1.2648, -1.4805, 7.457]], "symbols": ["Au", "Al", "Al", "Au", "Al", "Al", "Pt", "Al", "Al", "Au", "Sb", "Al", "Pt", "Al", "Al", "Au", "Sb", "Sb", "Pt", "Al", "Sb"], "fractional_positions": [[0.65198, 0.5599, 0.75895], [0.96249, 0.60392, 0.65904], [0.61837, 0.69134, 0.46104], [0.81487, 0.14321, 0.08559], [0.08549, 0.16968, 0.93279], [0.74974, 0.24638, 0.71404], [0.94096, 0.72454, 0.36988], [0.25026, 0.75362, 0.28596], [0.91451, 0.83032, 0.06721], [0.18513, 0.85679, 0.91441], [0.54687, 0.90111, 0.81134], [0.16988, 0.96844, 0.59556], [0.05904, 0.27546, 0.63012], [0.38163, 0.30866, 0.53896], [0.03751, 0.39608, 0.34096], [0.34802, 0.4401, 0.24105], [0.70074, 0.47888, 0.10936], [0.29926, 0.52112, 0.89064], [0.5, 0.0, 0.5], [0.83012, 0.03156, 0.40444], [0.45313, 0.09889, 0.18866]]}, "additives_sites": "One ordered arrangement, the lowest that the learned potential PET-MAD found on relaxing candidates. It also gave the starting volume.", "run_times": ["search of arrangements with the learned potential PET-MAD (21 atoms): 75 s on 16 vCPUs (Intel Xeon).", "r²SCAN relaxation of the cell (21 atoms): 136 s on 16 vCPUs (AMD EPYC).", "r²SCAN relaxation of the cell (21 atoms): 191 s on 60 vCPUs (AMD EPYC).", "r²SCAN bands in the DFT code (21 atoms): 76 s on 60 vCPUs (AMD EPYC)."]}